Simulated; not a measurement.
{"formula": "ScHfCr4", "space_group": "F222", "property": "Bader charges", "method": {"name": "r²SCAN, with Bader's analysis of the density", "program": "our DFT code", "known_error": "In our tests on over 100 crystals, our DFT code's and VASP's mean charges of an element differed by 0.01 e in the median, and by about 0.3 e at most, in perchlorates, where our DFT code's match a calculation with all the electrons."}, "notes": ["A Bader charge is not an oxidation state: in a salt it's usually smaller, and in an alloy it also counts how the atoms share the space.", "Our own script averages the atoms' charges, and gives any maximum of the density on a bond between two like atoms of a non-metal or metalloid to those atoms.", "Electrons between the atoms, as in an electride, count as an atom's unless the density has a maximum there.", "The values leave out spin–orbit coupling.", "The remaining notes are on the crystal's structure and ground state.", "r²SCAN puts the magnetic metals Cr, Fe and Co too low in energy beside many of their compounds, so one that has been made can seem unstable, most of all where that element is among its competing phases.", "r²SCAN can give a metal moments that are too large, or that the real one lacks, and can choose the wrong order.", "r²SCAN's large moments on Cr made several metals' volumes over 5% too large in our tests."], "structure": {"cell": {"a": 7.19, "b": 7.372, "c": 7.771}, "sites": [["Sc", "4a", 0, 0, 0], ["Hf", "4c", 0.25, 0.25, 0.25], ["Cr", "16k", 0.1106, 0.1361, 0.6259]], "relaxed_in": "r²SCAN", "starting_structure": "a calculated one from the Alexandria database"}, "values": {"mean_charges_e": {"Sc": 1.45, "Hf": 0.9, "Cr": -0.59}, "mean_basin_volumes_Å3": {"Sc": 11.8, "Hf": 18.6, "Cr": 18.1}}, "ground_state": {"method": "r²SCAN", "program": "our DFT code", "energy_above_hull_meV_per_atom": 157, "magnetic_order": "antiferromagnetic"}, "notes_on_the_results": {"notes": ["The remaining notes are on the crystal's structure and ground state.", "The crystal's relaxation began in space group F-43m with 6 atoms in the primitive cell, and didn't keep that symmetry."]}, "run_times": {"this_property": ["Our DFT code, r²SCAN single point with Bader charges (12 atoms, 500 k-points, spin-polarised): 85 s on 16 vCPUs (Intel Xeon)."]}}